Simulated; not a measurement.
{"formula": "TlPb2AcBr8", "space_group": "P2/m", "property": "electric field gradients and quadrupole couplings", "method": {"name": "r²SCAN+rVV10", "program": "dft", "known_error": "In our tests on 74 crystals, 83 quadrupole couplings of various elements lay typically 10% from the measured ones, and within 25% four times in five, though small ones can be far off."}, "notes": ["The gradients are for atoms at rest. Vzz is the tensor's principal value of largest size. A coupling is the size of eQVzz/h, for the isotope's tabulated quadrupole moment Q (Stone, IAEA, INDC(NDS)-0833, 2021). A site's number counts its element's sites in the structure's order.", "Spin–orbit coupling is left out, which can move the gradients at and beside Tl and Pb. In our tests it moved some heavy elements' by next to nothing, and Bi's in Bi₂Se₃ by over half.", "The remaining notes are on the crystal's structure and ground state.", "Without spin–orbit coupling, the gap in r²SCAN+rVV10 of a halide of Tl or Pb is typically about 10% too narrow.", "With spin–orbit coupling a gap in r²SCAN+rVV10 is usually too narrow, so it needn't be nearer the real one than the gap without."], "values": {"sites": {"Tl": {"Vzz_1e21_V_per_m2": 3.38, "asymmetry": 0.65}, "Pb": {"Vzz_1e21_V_per_m2": -7.61, "asymmetry": 0.79}, "Ac": {"Vzz_1e21_V_per_m2": 8.03, "asymmetry": 0.6}, "Br1": {"Vzz_1e21_V_per_m2": -16.4, "asymmetry": 0.33, "Vzz_axis": "at 86° to its shortest bond (to Pb)", "isotope": "79Br", "quadrupole_coupling_size_MHz": 122, "highest_NQR_line_MHz": 62.3}, "Br2": {"Vzz_1e21_V_per_m2": -12.6, "asymmetry": 0.19, "Vzz_axis": "at 76° to its shortest bond (to Ac)", "isotope": "79Br", "quadrupole_coupling_size_MHz": 93.8, "highest_NQR_line_MHz": 47.2}, "Br3": {"Vzz_1e21_V_per_m2": 12.4, "asymmetry": 0.61, "Vzz_axis": "towards a neighbouring Pb", "isotope": "79Br", "quadrupole_coupling_size_MHz": 92.7, "highest_NQR_line_MHz": 49.2}}}, "structure": {"cell": {"a": 6.996, "b": 9.241, "c": 7.107, "beta": 90.56}, "sites": [["Tl", "1a", 0, 0, 0], ["Pb", "2l", 0.5, 0.2414, 0.5], ["Ac", "1b", 0, 0.5, 0], ["Br", "2m", 0.2565, 0, 0.6239], ["Br", "2n", 0.2429, 0.5, 0.6435], ["Br", "4o", 0.265, 0.2652, 0.1433]], "relaxed_in": "r²SCAN+rVV10", "starting_structure": "a calculated one from the Alexandria database"}, "ground_state": {"method": "r²SCAN+rVV10", "program": "dft", "energy_above_hull_meV_per_atom": 107, "magnetic_order": "none"}, "notes_on_the_results": {"notes": ["By Löwdin's projections, Br1's p orbital along the axis of Vzz holds 1.92 electrons, and the two across it 1.73 each on average; Br2's p orbital along the axis of Vzz holds 1.88 electrons, and the two across it 1.76 each on average; Br3's p orbital along the axis of Vzz holds 1.70 electrons, and the two across it 1.83 each on average. These counts move charge from anions to cations, so they compare only between sites with like neighbours, and to about 0.03 electron. In our tests an imbalance of under 0.2 electron followed the gradient poorly.", "We haven't compared a gradient at Tl, Pb and Ac with measurement, so the known error doesn't cover it."]}, "run_times": {"this_property": ["r²SCAN+rVV10 single point with electric field gradients (12 atoms, 96 k-points): 21 s on 16 vCPUs (Intel Xeon).", "r²SCAN+rVV10 single point (12 atoms, 96 k-points): 30 s on 16 vCPUs (Intel Xeon).", "Together these used 14 vCPU-minutes."]}}